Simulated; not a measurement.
{"formula": "GaRuSbO6", "space_group": "P4_2nm", "property": "Bader charges", "method": {"name": "r²SCAN, with Bader's analysis of the density", "program": "our DFT code", "known_error": "In our tests on over 100 crystals, our DFT code's and VASP's mean charges of an element differed by 0.01 e in the median, and by about 0.3 e at most, in perchlorates, where our DFT code's match a calculation with all the electrons."}, "notes": ["A Bader charge is not an oxidation state: in a salt it's usually smaller, and in an alloy it also counts how the atoms share the space.", "Our own script averages the atoms' charges, and gives any maximum of the density on a bond between two like atoms of a non-metal or metalloid to those atoms.", "The values leave out spin–orbit coupling.", "The remaining notes are on the crystal's structure and ground state.", "The magnetic orders were compared without spin–orbit coupling, which is strong on Ru, and can change which is lowest.", "r²SCAN can choose the wrong magnetic order, or give one to a crystal that really has none."], "caution": "The crystal's structure or ground state is in some doubt; see the notes after the results.", "values": {"mean_charges_e": {"Ga": 2.05, "Ru": 1.95, "Sb": 3.05, "O": -1.18}, "mean_basin_volumes_Å3": {"Ga": 7.0, "Ru": 10.7, "Sb": 9.1, "O": 11.7}}, "structure": {"cell": {"a": 4.57, "c": 9.261}, "sites": [["Ga", "2a", 0, 0, 0], ["Ru", "2a", 0, 0, 0.3334], ["Sb", "2a", 0, 0, 0.6668], ["O", "4c", 0.1922, 0.1922, 0.1643], ["O", "4c", 0.1949, 0.1949, 0.4994], ["O", "4c", 0.1956, 0.1956, 0.8336]], "relaxed_in": "r²SCAN", "starting_structure": "a calculated one from the Alexandria database"}, "ground_state": {"method": "r²SCAN", "program": "our DFT code", "energy_above_hull_meV_per_atom": 9, "magnetic_order": "antiferromagnetic"}, "notes_on_the_results": {"notes": ["The remaining notes are on the crystal's structure and ground state.", "Without a U, the gap in r²SCAN of a compound with moments on an open d shell can be several times too narrow."]}, "run_times": {"this_property": ["Our DFT code, r²SCAN single point with Bader charges (36 atoms, 100 k-points, spin-polarised): 40 s on 16 vCPUs (AMD EPYC)."]}}